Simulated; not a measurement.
{"formula": "VMoPt4", "space_group": "Pmmm", "property": "orbital make-up of the electronic states", "method": {"name": "r²SCAN, with Löwdin's projections of the states", "program": "our DFT code", "known_error": "In our tests on 61 crystals, our DFT code and VASP agreed within 0.05 eV on a centre and 1 point on a share nine times in ten, but another choice of orbitals often changes a share by 10 to 60% of itself, and typically moves a centre by 0.1 eV, or by 0.3 for an early metal's d and 0.7 for a metal's p."}, "notes": ["Our DFT code projects the states on free atoms' orbitals, made orthogonal by Löwdin's method, and our own script averages over energy, so counts and shares are approximate.", "A shell's centre is the mean energy of the middle 80% of its filled states, over all its element's atoms, and its marks are the means around their 10% and 90% points. Its count includes its share of the bonds, so a formally empty shell has one too.", "Energies are from the Fermi level, and states are counted down to −12 eV, or −17 for V 3d and Mo 4d. A shell may have gaps between its marks, so its centre is a mean and needn't be a level. Weight in a distant band can pull a mark far out, and the centre too.", "Densities of states are of both spins, and are converged to about 5%, except beside narrow peaks and in dips. Those at the Fermi level are averaged over about 0.1 eV, so beside a steep edge they take in its tail.", "The rest of the states lies in shells that aren't named, such as most elements' outer s, or in no orbital, as between the atoms. Most metals' empty p shells aren't projected on, so their neighbours' counts and shares take in part of that weight.", "These states are calculated without spin–orbit coupling, which would split Pt 5d."], "caution": "The crystal's structure or ground state is in some doubt; see the notes after the results.", "structure": {"cell": {"a": 2.747, "b": 3.898, "c": 8.318}, "sites": [["V", "1a", 0, 0, 0], ["Mo", "1h", 0.5, 0.5, 0.5], ["Pt", "2q", 0, 0, 0.3355], ["Pt", "2t", 0.5, 0.5, 0.1613]], "relaxed_in": "r²SCAN", "starting_structure": "a calculated one from the Open Quantum Materials Database"}, "values": {"filled_shells": {"V 3d": {"electrons_per_atom": 3.8, "centre_eV": -2.04, "lower_mark_eV": -5.4, "upper_mark_eV": -0.4}, "Mo 4d": {"electrons_per_atom": 5.2, "centre_eV": -3.19, "lower_mark_eV": -6.5, "upper_mark_eV": -0.6}, "Pt 5d": {"electrons_per_atom": 8.9, "centre_eV": -3.98, "lower_mark_eV": -6.3, "upper_mark_eV": -1.4}}, "states_at_the_fermi_level_per_eV_per_atom": 0.5, "mean_states_per_eV_per_atom_in_ranges_from_the_fermi_level": {"−1.5 to 0 eV": 0.86, "−0.3 to 0 eV": 0.49, "0 to 0.3 eV": 0.64, "0 to 1.5 eV": 0.83}, "shares_at_the_fermi_level_percent": {"Pt 5d": 37, "Mo 4d": 29, "V 3d": 24, "the rest": 10}, "states_at_the_fermi_level_per_eV_per_atom_of_its_element": {"V 3d": 0.71, "Mo 4d": 0.87, "Pt 5d": 0.28}}, "ground_state": {"method": "r²SCAN", "program": "our DFT code", "energy_above_hull_meV_per_atom": 0, "magnetic_order": "antiferromagnetic"}, "notes_on_the_results": {"notes": ["Within 1.5 eV of the Fermi level the density of states, per eV and atom and averaged over about 0.1 eV, is highest (1.49) at the lower end of that range. Within 1.5 eV of the Fermi level it is lowest (0.46) at −0.10 eV.", "The remaining notes are on the crystal's structure and ground state.", "Only some starts reach its moments, and DFT often gives such a metal moments that the real one lacks, so this one's may not be real."]}, "run_times": {"this_property": ["Our DFT code, r²SCAN single point with density of states (12 atoms, 8×8×8 k-mesh, 15×15×15 k-mesh for the density of states, spin-polarised): 88 s on 16 vCPUs (AMD EPYC)."]}}